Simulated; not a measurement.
{"formula": "SrCaCuAl", "space_group": "R3m", "property": "orbital make-up of the electronic states", "method": {"name": "r²SCAN+rVV10, with Löwdin's projections of the states", "program": "our DFT code", "known_error": "In our tests on 61 crystals, our DFT code and VASP agreed within 0.05 eV on a centre and 1 point on a share nine times in ten, but another choice of orbitals often changes a share by 10 to 60% of itself, and typically moves a centre by 0.1 eV, or by 0.3 for an early metal's d and 0.7 for a metal's p."}, "notes": ["Our DFT code projects the states on free atoms' orbitals, made orthogonal by Löwdin's method, and our own script averages over energy, so counts and shares are approximate.", "A shell's centre is the mean energy of the middle 80% of its filled states, over all its element's atoms, and its marks are the means around their 10% and 90% points. Its count includes its share of the bonds, so a formally empty shell has one too.", "Energies are from the Fermi level, and states are counted down to −12 eV, or −17 for Al 3p. A shell may have gaps between its marks, so its centre is a mean and needn't be a level. Weight in a distant band can pull a mark far out, and the centre too.", "Densities of states are of both spins, and are converged to about 5%, except beside narrow peaks and in dips. Those at the Fermi level are averaged over about 0.1 eV, so beside a steep edge they take in its tail.", "The rest of the states lies in shells that aren't named, such as most elements' outer s, or in no orbital, as between the atoms. Most metals' empty p shells aren't projected on, so their neighbours' counts and shares take in part of that weight.", "The empty d shells of Sr and Ca are projected on for the shares, and not for the counts.", "The d shells of Sr and Ca are wide enough to take in part of the neighbours' states, so their weight at the Fermi level can be too high."], "caution": "The crystal's structure or ground state is in some doubt; see the notes after the results.", "values": {"filled_shells": {"Cu 3d": {"electrons_per_atom": 9.8, "centre_eV": -3.18, "lower_mark_eV": -3.6, "upper_mark_eV": -2.8}, "Al 3p": {"electrons_per_atom": 3.2, "centre_eV": -1.74, "lower_mark_eV": -3.9, "upper_mark_eV": -0.2}}, "states_at_the_fermi_level_per_eV_per_atom": 0.74, "mean_states_per_eV_per_atom_in_ranges_from_the_fermi_level": {"−1.5 to 0 eV": 0.58, "−0.3 to 0 eV": 0.64, "0 to 0.3 eV": 0.89, "0 to 1.5 eV": 0.82}, "shares_at_the_fermi_level_percent": {"Al 3p": 37, "Sr 4d": 24, "Ca 3d": 15, "Cu 3d": 4, "the rest": 21}, "states_at_the_fermi_level_per_eV_per_atom_of_its_element": {"Sr 4d": 0.7, "Ca 3d": 0.44, "Cu 3d": 0.11, "Al 3p": 1.08}}, "structure": {"cell": {"a": 4.339, "c": 22.881}, "sites": [["Sr", "3a", 0, 0, 0], ["Ca", "3a", 0, 0, 0.1757], ["Cu", "3a", 0, 0, 0.4276], ["Al", "3a", 0, 0, 0.7606]], "relaxed_in": "r²SCAN+rVV10", "starting_structure": "a calculated one from the Alexandria database"}, "ground_state": {"method": "r²SCAN+rVV10", "program": "our DFT code", "energy_above_hull_meV_per_atom": 80, "magnetic_order": "ferromagnetic", "kind_of_order_is_decided_in_this_method": false}, "notes_on_the_results": {"notes": ["Within 1.5 eV of the Fermi level the density of states, per eV and atom and averaged over about 0.1 eV, is highest (1.15) at +1.15 eV. Within 1.5 eV of the Fermi level it is lowest (0.44) at −1.05 eV.", "The remaining notes are on the crystal's structure and ground state.", "The magnetic order is undecided, since no order with opposed spins was tried. DFT often gives a metal weak moments that the real one lacks, so this one's may not be real."]}, "run_times": {"this_property": ["Our DFT code, r²SCAN+rVV10 single point with density of states, 2 runs (4 atoms, 10×10×10 k-mesh, 18×18×18 k-mesh for the density of states, spin-polarised): 83 to 90 s each on 16 vCPUs (Intel Xeon).", "Of these, the runs added for the analysis of the shells (methods run: r²SCAN+rVV10) used 24 vCPU-minutes.", "Of these, the runs added for the analysis of the Fermi level (methods run: r²SCAN+rVV10) used 22 vCPU-minutes.", "A calculation may also rest on runs that weren't added for it."]}}